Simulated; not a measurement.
{"formula": "CeNiSn2", "space_group": "Cmcm", "property": "magnetic moments under pressure", "method": {"name": "r²SCAN, from cells of slightly less and more volume with the shape and atoms relaxed, at 0 K", "program": "dft", "known_error": "In our tests of r²SCAN on three strongly magnetic metals, the net moment's fall with pressure was within 12% of the measured one in two of them, but three times too small in YFe₂, and in 29 crystals whose d ln m/d ln V was 1 or more, another meta-GGA found no magnetic order in half, and typically differed by a factor of two in the rest."}, "notes": ["The values leave out spin–orbit coupling.", "The remaining notes are on the crystal's structure and ground state.", "r²SCAN leaves the 4f electron of trivalent Ce at the Fermi level, which can make an insulator a metal. A partly filled 4f shell has several states in r²SCAN, and a calculation can end in one that is up to 0.1 eV per atom above the lowest.", "r²SCAN can give a metal moments that are too large, or that the real one lacks, and can choose the wrong order."], "caution": "Some of these results are doubtful; see the notes after them.", "values": {"log_moment_slope_with_log_volume": 0.49, "hydrostatic_bulk_modulus_GPa": 80.3}, "structure": {"cell": {"a": 4.49, "b": 18.172, "c": 4.533}, "sites": [["Ce", "4c", 0, 0.1108, 0.25], ["Ni", "4c", 0, 0.3179, 0.25], ["Sn", "4c", 0, 0.4534, 0.25], ["Sn", "4c", 0, 0.7493, 0.25]], "relaxed_in": "r²SCAN", "starting_structure": "a calculated one from the Materials Project"}, "ground_state": {"method": "r²SCAN", "program": "dft", "energy_above_hull_meV_per_atom": 0, "magnetic_order": "antiferromagnetic", "kind_of_order_is_decided_in_this_method": false}, "notes_on_the_results": {"notes": ["With 2% less and more volume (steps of 0.02 in ln V), and the shape and atoms relaxed, in the same magnetic order, the pressure changes by +1.68 and −1.53 GPa, which is a bulk modulus of 80.3 GPa. Each 1% of volume changes a by 0.44%, b by 0.28% and c by 0.28%.", "The integral of the spin density's size, which is 0.29 μB per atom, changes by −0.99% when squeezed and by +0.96% when stretched, so d ln m/d ln V is 0.49.", "Its elastic constants didn't settle whether the structure is mechanically stable, and these results are for it with its symmetry kept.", "The remaining notes are on the crystal's structure and ground state.", "The magnetic order is undecided, since the states that were compared may fill their orbitals differently.", "A further run with spin–orbit coupling ended with markedly other moments than the ground state's, which may or may not be the coupling's doing."]}, "run_times": {"this_property": ["r²SCAN relaxation in a fixed cell, 5 runs (16 atoms, 240 k-points, spin-polarised): from 35 min (8 steps) to 42 min (9 steps) on 16 vCPUs (AMD EPYC), summing to 3.1 h.", "r²SCAN relaxation in a fixed cell, 4 runs (16 atoms, 240 k-points, spin-polarised): from 33 min (3 steps) to 2.3 h (9 steps) on 32 vCPUs, summing to 6.0 h.", "r²SCAN relaxation in a fixed cell, with its SCF unconverged, 3 runs (16 atoms, 240 k-points, spin-polarised): 11 to 12 min each on 16 vCPUs (AMD EPYC), summing to 34 min.", "r²SCAN relaxation in a fixed cell, stopped by an error (16 atoms, 240 k-points, spin-polarised): 12 min on 16 vCPUs (AMD EPYC).", "Together these used 255 vCPU-hours."]}}